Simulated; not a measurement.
{"formula": "CrNbN", "space_group": "P4/nmm", "property": "shifts of the vibrations at Γ with pressure", "method": {"name": "harmonic modes at Γ, from force constants by displacements in r²SCAN, in cells with 2% less and more volume, with the shape and atoms relaxed, in the same magnetic order", "program": "The DFT code, with our own scripts for the modes and their slopes", "known_error": "In our only test on a metal, Sb, the slope was nearly twice the measured one, while in 14 insulators without moments, half of 62 measured slopes, all under 10 cm⁻¹ per GPa, were met within 0.4."}, "notes": ["A Grüneisen parameter is −d ln ν/d ln V, and a slope is that times the frequency over the bulk modulus, both at zero pressure and 0 K.", "In our tests, two codes' Grüneisen parameters differed by up to 0.15 for lines above 170 cm⁻¹, and mostly by up to 0.4 for those from 90 to 150, and none under 90 was compared. For a line near 90 cm⁻¹ that pressure softens fast, they were −5.9 and −4.4.", "In our tests on 20 non-magnetic metals in r²SCAN, 1.5 times the k-points along each axis changed the highest line's Grüneisen parameter by 3% or less in 18, and by 10 and 14% in the other two.", "The k-points can move a metal's low modes far: in our tests a denser mesh raised one by half in one metal, and made a large imaginary one real in another.", "The remaining notes are on the crystal's structure and ground state.", "r²SCAN can give a metal moments that are too large, or that the real one lacks, and can choose the wrong order.", "r²SCAN puts the magnetic metals Cr, Fe and Co too low in energy beside many of their compounds, so this crystal's energy above the hull may be too high."], "caution": "Some of these results are doubtful; see the notes after them.", "structure": {"origin_choice": 2, "cell": {"a": 3.027, "c": 7.405}, "sites": [["Cr", "2c", 0.25, 0.25, 0.0895], ["Nb", "2c", 0.25, 0.25, 0.6745], ["N", "2c", 0.25, 0.25, 0.3636]], "relaxed_in": "r²SCAN", "starting_structure": "a measured one from the Crystallography Open Database"}, "values": {"highest_mode_slope_cm-1_per_GPa": 3.3, "highest_mode_gruneisen_parameter": 1.33, "least_gruneisen_parameter_of_modes_from_50_cm-1": 0.52, "modes": [{"frequency_cm-1": 138, "symmetry": "Eg", "allowed_in": "Raman", "gruneisen_parameter": 1.1, "slope_cm-1_per_GPa": 0.7, "kinetic_energy_and_motion": "Nb 87%"}, {"frequency_cm-1": 172, "symmetry": "Eu", "allowed_in": "infrared", "gruneisen_parameter": 0.52, "slope_cm-1_per_GPa": 0.4, "kinetic_energy_and_motion": "Cr 67%, Nb 30%"}, {"frequency_cm-1": 202, "symmetry": "A1g", "allowed_in": "Raman", "gruneisen_parameter": 2.19, "slope_cm-1_per_GPa": 2.0, "kinetic_energy_and_motion": "Nb 90%"}, {"frequency_cm-1": 263, "symmetry": "Eg", "allowed_in": "Raman", "gruneisen_parameter": 1.81, "slope_cm-1_per_GPa": 2.1, "kinetic_energy_and_motion": "Cr 95%"}, {"frequency_cm-1": 287, "symmetry": "A2u", "allowed_in": "infrared", "gruneisen_parameter": 2.28, "slope_cm-1_per_GPa": 2.9, "kinetic_energy_and_motion": "Cr 56%, Nb 40%"}, {"frequency_cm-1": 340, "symmetry": "A1g", "allowed_in": "Raman", "gruneisen_parameter": 2.27, "slope_cm-1_per_GPa": 3.5, "kinetic_energy_and_motion": "Cr 79%"}, {"frequency_cm-1": 515, "symmetry": "Eu", "allowed_in": "infrared", "gruneisen_parameter": 1.91, "slope_cm-1_per_GPa": 4.4, "kinetic_energy_and_motion": "N 88%; stretches Nb–N"}, {"frequency_cm-1": 532, "symmetry": "A2u", "allowed_in": "infrared", "gruneisen_parameter": 1.32, "slope_cm-1_per_GPa": 3.1, "kinetic_energy_and_motion": "N 87%; stretches Cr–N and Nb–N"}, {"frequency_cm-1": 553, "symmetry": "Eg", "allowed_in": "Raman", "gruneisen_parameter": 1.92, "slope_cm-1_per_GPa": 4.7, "kinetic_energy_and_motion": "N 92%; stretches Nb–N"}, {"frequency_cm-1": 562, "symmetry": "A1g", "allowed_in": "Raman", "gruneisen_parameter": 1.33, "slope_cm-1_per_GPa": 3.3, "kinetic_energy_and_motion": "N 88%; stretches Cr–N and Nb–N"}], "bulk_modulus_GPa": 224, "percent_change_of_axes_for_1_percent_of_volume": {"a": 0.31, "c": 0.38}}, "ground_state": {"method": "r²SCAN", "program": "dft", "energy_above_hull_meV_per_atom": 70, "magnetic_order": "antiferromagnetic"}, "notes_on_the_results": {"notes": ["If it's really a metal, free electrons largely hide the infrared lines.", "A separate calculation of its harmonic spectrum, by frozen waves, found no imaginary mode at its own wavevectors."]}, "run_times": {"this_property": ["r²SCAN relaxation in a fixed cell, 5 runs (12 atoms, 676 k-points, spin-polarised): from 17 s (3 steps) to 20 s (4 steps) on 16 vCPUs (AMD EPYC), summing to 92 s.", "r²SCAN finite-difference Γ-point phonons with their ground state, 3 runs (12 atoms, 676 k-points, spin-polarised): 6.7 to 10 min each on 16 vCPUs (AMD EPYC), summing to 25 min.", "Together these used 7.2 vCPU-hours."]}}